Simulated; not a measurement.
{"formula": "Y4MnGa12", "space_group": "Im-3m", "property": "orbital make-up of the electronic states", "method": {"name": "r²SCAN, with Löwdin's projections of the states", "program": "our DFT code", "known_error": "In our tests on 61 crystals, our DFT code and VASP agreed within 0.05 eV on a centre and 1 point on a share nine times in ten, but another choice of orbitals often changes a share by 10 to 60% of itself, and typically moves a centre by 0.1 eV, or by 0.3 for an early metal's d and 0.7 for a metal's p."}, "notes": ["Our DFT code projects the states on free atoms' orbitals, made orthogonal by Löwdin's method, and our own script averages over energy, so counts and shares are approximate.", "A shell's centre is the mean energy of the middle 80% of its filled states, over all its element's atoms, and its marks are the means around their 10% and 90% points. Its count includes its share of the bonds, so a formally empty shell has one too.", "Energies are from the Fermi level, and states are counted down to −12 eV, or −17 for Y 4d, Ga 4s and Ga 4p. A shell may have gaps between its marks, so its centre is a mean and needn't be a level. Weight in a distant band can pull a mark far out, and the centre too.", "Densities of states are of both spins, and are converged to about 5%, except beside narrow peaks and in dips. Those at the Fermi level are averaged over about 0.1 eV, so beside a steep edge they take in its tail.", "The rest of the states lies in shells that aren't named, such as most elements' outer s, or in no orbital, as between the atoms. Most metals' empty p shells aren't projected on, so their neighbours' counts and shares take in part of that weight.", "The d shell of Y is wide enough to take in part of the neighbours' states, so its weight in the filled states and at the Fermi level can be too high.", "The remaining notes are on the crystal's structure and ground state.", "A non-collinear magnetic order, of which none was calculated, may be lower.", "r²SCAN can give a metal moments that are too large, or that the real one lacks, and can choose the wrong order."], "structure": {"cell": {"a": 8.576}, "sites": [["Y", "8c", 0.25, 0.25, 0.25], ["Mn", "2a", 0, 0, 0], ["Ga", "12d", 0.25, 0, 0.5], ["Ga", "12e", 0.2927, 0, 0]], "relaxed_in": "r²SCAN", "starting_structure": "a calculated one from the Alexandria database"}, "values": {"filled_shells": {"Y 4d": {"electrons_per_atom": 2.3, "centre_eV": -2.62, "lower_mark_eV": -6.8, "upper_mark_eV": -0.6}, "Mn 3d": {"electrons_per_atom": 5.7, "centre_eV": -2.33, "lower_mark_eV": -3.7, "upper_mark_eV": -0.6}, "Ga 4s": {"electrons_per_atom": 1.1, "centre_eV": -6.27, "lower_mark_eV": -9.6, "upper_mark_eV": -2.4}, "Ga 4p": {"electrons_per_atom": 2.0, "centre_eV": -3.23, "lower_mark_eV": -8.0, "upper_mark_eV": -0.8}}, "states_at_the_fermi_level_per_eV_per_atom": 0.26, "mean_states_per_eV_per_atom_in_ranges_from_the_fermi_level": {"−1.5 to 0 eV": 0.49, "−0.3 to 0 eV": 0.27, "0 to 0.3 eV": 0.24, "0 to 1.5 eV": 0.33}, "shares_at_the_fermi_level_percent": {"Ga 4p": 44, "Y 4d": 28, "Ga 4s": 14, "Mn 3d": 9, "the rest": 4}, "states_at_the_fermi_level_per_eV_per_atom_of_its_element": {"Y 4d": 0.32, "Mn 3d": 0.42, "Ga 4s": 0.054, "Ga 4p": 0.16}}, "ground_state": {"method": "r²SCAN", "program": "our DFT code", "energy_above_hull_meV_per_atom": 18, "magnetic_order": "ferromagnetic"}, "notes_on_the_results": {"notes": ["Within 1.5 eV of the Fermi level the density of states, per eV and atom and averaged over about 0.1 eV, is highest (0.64) at −1.40 eV. It stays above half of that from −2.93 to −0.23 eV, which reaches beyond those 1.5 eV. Within 1.5 eV of the Fermi level it is lowest (0.23) at +0.10 eV."]}, "run_times": {"this_property": ["Our DFT code, r²SCAN single point with density of states, 2 runs (17 atoms, 11×11×11 k-mesh for the density of states, spin-polarised): 43 s (6×6×6 k-mesh) and 59 s (9×9×9 k-mesh) on 16 vCPUs (AMD EPYC)."]}}